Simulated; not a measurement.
{"step": "CH2OH* → HCHO* + H*", "face": "PtSi(011)", "about": "Part of a network of reactions for the thermal atomic layer deposition of PtSi on itself. The slab was cut from the crystal at rev-vdW-DF2's lattice (a = 5.657, b = 3.626, c = 5.967 Å), and is 8.2 Å thick, with its lowest 50% of atoms held and Si outermost. In rev-vdW-DF2 it had the lowest surface energy of 37 endings of 9 low-index faces that aren't polar, each in its smallest cell, at chemical potentials midway between those of the film's equilibria with its two neighbouring solids. In rev-vdW-DF2's tests of this slab with Cl, CO and an adatom, a finer k-mesh than the energies' moved an energy of adsorption by up to 0.02 eV (1.4%), and more held layers by 0.11 eV (9.7%), where the percentages are of those energies' mean size.", "method": "Plane-wave PAW DFT in our DFT code. rev-vdW-DF2 made the structures and vibrations, from starts that learned potentials proposed, and r²SCAN+rVV10, optB88-vdW and RPBE are single points on those structures. optB88-vdW is close kin to rev-vdW-DF2, so their agreement shows little, and RPBE has no dispersion, so it binds large fragments too weakly. A star marks what is adsorbed. Each fragment is alone in its cell on a clean face, where a film that grows is crowded and rough. Energies are electronic, with no zero-point energy unless they say so. The slab is Pt48Si48, with its lowest 48 atoms held, in a cell of 1.58 nm² by 25 Å, with a dipole correction. Its k-mesh is 2×2 shifted for structures and 2×2 shifted for energies, which are extrapolated from a Gaussian smearing of 0.2 eV. Each energy had a search for lower electronic states. rev-vdW-DF2's also tested for a magnet, and the other methods have spin only where it found one. Wavenumbers are with the slab held still, so by the reduced mass the stretch of a bond to one of its atoms is too low, by up to about half where that atom is much the lighter. Reactants and products are each at their lowest found, and apart, from runs that aren't among those timed here. Atoms count as bonded within 1.22 times the sum of their covalent radii plus 0.1 Å, and hollows of different stacking aren't told apart.", "search": "The learned potential PET-MAD began 18 scans and 40 guesses with the bonds half made, and refined the lowest, which it also tried at 24 other places. Another learned potential climbed from 32 copies of the lowest tops. DFT tried 3 of the lowest paths, and a lower one may exist. Moves between sites and conformers are taken to be faster than the step. One calculator jumped between all these structures, which is the likely cause of any warning on its trajectory's energy.", "known_errors": ["Against 15 barriers of small molecules on Ru, Rh, Ir and NiAl, derived from measurements (three are those of functionals that match molecular beams, one of them RPBE), the mean absolute error was 0.41 eV (46% of the mean size) in rev-vdW-DF2, 0.50 (55%) in r²SCAN+rVV10, 0.35 (39%) in optB88-vdW and 0.16 (18%) in RPBE. On average rev-vdW-DF2 put the 7 from the gas 0.56 eV (77%) too low, the 5 splittings on the surface 0.29 eV (31%) too low and the 3 recombinations 0.28 eV (22%) too high. In rev-vdW-DF2, 29 differences between them of over 0.2 eV (0.87 on average) were 58% off, and 86% had the right sign. So rev-vdW-DF2 missed our pass mark (0.2 eV and 25%, with differences under 50% off and 85% right in sign). RPBE met it. Trends between faces are barely tested. No measured case had a halogen, a precursor or a large ligand, or was on Mo or a silicide.", "A random 162 steps were searched again on PET-MAD alone, about three times as hard and from another seed. In rev-vdW-DF2 its top was over 0.1 eV lower (about 14% of a typical barrier) in 24, and that much higher in 11. Only 10 of the lower ones were converged saddles that lead to the products, and those were at most 0.5 eV lower.", "As a test of the program alone, VASP made r²SCAN+rVV10 single points on the same structures for 1099 steps of smaller fragments without spin. Its barriers differed from our DFT code's by a mean 0.004 eV (0.6% of their mean size), and by at most 0.03."], "outcome": "The top is a saddle that was converged on DFT's forces, with a negative curvature along its mode. DFT relaxations from its two sides gave the structures before and after it. Those could stop at 0.05 eV/Å, so either may be a shelf and no true minimum.", "top_above_the_reactants_eV": {"rev-vdW-DF2": 0.83, "r²SCAN+rVV10": 0.86, "optB88-vdW": 0.89, "RPBE": 0.99, "range": "0.16 eV, 18% of their mean size (0.06 eV without RPBE)"}, "reaction_energy_eV": {"rev-vdW-DF2": -0.84, "r²SCAN+rVV10": -1.03, "optB88-vdW": -0.87, "RPBE": -0.78, "range": "0.25 eV, 28% of their mean size (0.19 eV without RPBE)", "signs": "agree"}, "rates": {"about": "By transition-state theory, at kT/h over the highest in free energy of the top and the two sides, with no tunnelling, diffusion or count of equivalent paths. Where two fragments meet, a constant is per site, and is to be multiplied by both coverages. The adsorbate's atoms vibrate harmonically on a rigid slab, with imaginary modes and those under 50 cm⁻¹ raised to that, which understates the entropy of what is loosely bound.", "°C": [200, 300, 400], "forward": {"rev-vdW-DF2_zero_point_change_to_the_top_eV": -0.15, "rev-vdW-DF2_prefactor_over_the_top_at_300_°C_per_s": "4.0e+11", "log10_rate_constant_per_s": {"rev-vdW-DF2": [4.4, 5.6, 6.5], "r²SCAN+rVV10": [4.0, 5.3, 6.2], "optB88-vdW": [3.7, 5.1, 6.0], "RPBE": [2.6, 4.1, 5.3], "range": [1.8, 1.5, 1.2], "range_without_RPBE": [0.7, 0.5, 0.5]}}, "backward": {"rev-vdW-DF2_zero_point_change_to_the_top_eV": -0.06, "rev-vdW-DF2_prefactor_over_the_top_at_300_°C_per_s": "4.7e+12", "log10_rate_constant_per_s": {"rev-vdW-DF2": [-4.4, -1.4, 0.7], "r²SCAN+rVV10": [-6.9, -3.5, -1.0], "optB88-vdW": [-5.5, -2.3, 0.0], "RPBE": [-5.7, -2.4, -0.2], "range": [2.5, 2.1, 1.7], "range_without_RPBE": [2.5, 2.1, 1.7]}}}, "in_rev-vdW-DF2": {"apart": {"CH2OH*": "C to 1 Si", "HCHO*": "C to 1 Si; O to 1 Si", "H*": "H to 1 Si"}, "along_the_path": {"before": {"eV_against_the_top_on_the_structures_mesh": -0.81, "parting_O4–H5_Å": 0.98, "bonded": "C to 1 Si"}, "top": {"eV_against_the_top_on_the_structures_mesh": 0.0, "parting_O4–H5_Å": 1.31, "bonded": "C to 1 Si; O to 1 Si; H to 1 Pt"}, "after": {"eV_against_the_top_on_the_structures_mesh": -0.68, "parting_O4–H5_Å": 2.57, "bonded": "C to 1 Si; O to 1 Si; H to 1 Pt"}}, "at_the_top": {"bonds_to_the_slab_Å": {"C1–Si(s)": [1.98], "O4–Si(s)": [1.89], "H5–Pt(s)": [1.81]}, "own_bonds_Å": {"C1–H2": 1.1, "C1–H3": 1.1, "C1–O4": 1.48}, "bader_charge_e": -0.9, "bader_charges_e": {"C1": -0.18, "H2": 0.06, "H3": 0.06, "O4": -1.13, "H5": 0.3}, "work_function_eV": {"clean": 5.07, "with_it": 4.79}, "d_band_centre_of_the_bonded_atoms_when_clean_eV": -3.28, "largest_move_of_a_slab_atom_Å": 0.2, "wavenumbers_cm-1": "1047i 160 247 323 406 537 721 817 1073 1165 1179 1192 1392 2968 3037", "structure_Å": "C1 0.00 0.00 1.66; H2 -0.10 0.76 2.45; H3 0.66 -0.81 1.98; O4 -1.36 -0.54 1.46; H5 -1.80 0.31 0.57; Si(s) 0.59 0.77 -0.07; Si(s) -1.65 -1.64 -0.05; Pt(s) -1.61 0.63 -1.20"}}, "run_times": ["a search for a fragment's poses with the learned potential PET-MAD (101 atoms): 190 s on 16 vCPUs (AMD EPYC).", "a search for a step's saddles with the learned potential PET-MAD (101 atoms): 694 s on 16 vCPUs (AMD EPYC).", "rev-vdW-DF2 search for a saddle and its ends in our DFT code, with the learned potential PET-MAD choosing the steps (101 atoms): 2,463 s on 16 vCPUs (Intel Xeon).", "rev-vdW-DF2 relaxation of a slab in our DFT code (96 atoms): 43 s on 16 vCPUs (AMD EPYC).", "rev-vdW-DF2 single point on a slab in our DFT code, with a search for lower electronic states, 3 runs (96 to 101 atoms): 25 to 687 s each on 16 vCPUs (AMD EPYC, Intel Xeon).", "r²SCAN+rVV10 single point on a slab in our DFT code, with a search for lower electronic states, 2 runs (96 to 101 atoms): 137 to 889 s each on 16 vCPUs (AMD EPYC, Intel Xeon).", "optB88-vdW single point on a slab in our DFT code, with a search for lower electronic states, 2 runs (96 to 101 atoms): 42 to 43 s each on 16 vCPUs (AMD EPYC).", "RPBE single point on a slab in our DFT code, with a search for lower electronic states, 2 runs (96 to 101 atoms): 25 to 127 s each on 16 vCPUs (AMD EPYC, Intel Xeon).", "searches for saddles and their ends with a learned potential, and not DFT (101 atoms): 10 s on one shared H100.", "rev-vdW-DF2 force constants of an adsorbate by finite differences in our DFT code (101 atoms): 1,214 s on 16 vCPUs (AMD EPYC)."]}